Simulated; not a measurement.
{"formula": "CoTaTe2", "space_group": "P3m1", "property": "refractive index and optical absorption", "method": {"name": "r²SCAN+rVV10 by independent particles, moved to HSE06's gap, without excitons, local fields, phonons or spin–orbit coupling", "program": "dft", "known_error": "In our tests on 54 crystals with direct gaps over 1.2 eV, it missed the refractive index measured below the gap by 3% on average, while Abbe numbers were about a quarter too high, and absorption near the edge was often only half the measured."}, "notes": ["Local fields would lower the index and the absorption most for light polarised perpendicular to its layers. In our tests on four layered semiconductors, that index less the one within the layers was 0.2 to 0.6 too high, so a large birefringence may be half the real one, and a small one many times too small or of the wrong sign. If p, d or f levels of Te form a band edge, spin–orbit coupling mixes them, which can brighten a weak or forbidden transition, though not one that parity forbids.", "The onsets share the error of HSE06's gap. In our tests on eight compounds of Cr, Fe, Co or Ni without moments, HSE06's gap was always wider than the measured one, by 0.5 to 2.3 eV, about as much as it lay above plain r²SCAN's.", "Coordinates of k are in the reciprocal axes of the conventional cell.", "The remaining notes are on the crystal's structure and ground state.", "Without spin–orbit coupling, a narrow gap in r²SCAN+rVV10 of a compound of Sb, Te, Hg or Tl can be too wide as well as too narrow.", "With spin–orbit coupling a gap in r²SCAN+rVV10 is usually too narrow, so it needn't be nearer the real one than the gap without."], "caution": "Some of these results are doubtful; see the notes after them.", "structure": {"cell": {"a": 3.975, "c": 6.916}, "sites": [["Co", "1a", 0, 0, 0], ["Ta", "1b", "1/3", "2/3", 0.1212], ["Te", "1a", 0, 0, 0.364], ["Te", "1c", "2/3", "1/3", 0.831]], "relaxed_in": "r²SCAN+rVV10", "starting_structure": "a calculated one from the Alexandria database"}, "values": {"refractive_index_at_long_wavelengths": 3.97, "electronic_permittivity": 15.8, "refractive_index_at_589_nm": 3.87, "refractive_index_at_589_nm_by_polarisation": {"across c": 4.16, "along c": 3.3}, "birefringence_at_long_wavelengths": 0.619, "birefringence_at_589_nm": 0.858, "abbe_number": null, "onset_of_direct_absorption_at_1_per_μm_eV": 1.13, "onset_above_band_gap_eV": 0.29, "onset_of_direct_absorption_at_10_per_μm_eV": 1.13, "direct_absorption_at_589_nm_per_μm": 25, "efficiency_of_an_ideal_solar_cell_0.5_μm_thick_by_direct_absorption_percent": 22.1}, "ground_state": {"method": "r²SCAN+rVV10", "program": "dft", "energy_above_hull_meV_per_atom": 0, "magnetic_order": "none"}, "notes_on_the_results": {"notes": ["Every transition is moved up by 0.29 eV, which makes the least direct gap 1.13 eV, as in HSE06. The band gap in HSE06 is 0.84 eV, and without phonons nothing is absorbed between the two.", "The transition across r²SCAN+rVV10's least direct gap, at a point near k = (0.01, 0.1, 0.08), is weak: its Kane energy 2|p|²/m is 0.66 eV, as a mean over polarisations (0.36 across c and 1.3 along c). The first transition at that point whose mean Kane energy is 1 eV or more lies 2.01 eV higher. But absorption is strong just above that gap, so the transition across the least direct gap doesn't describe the edge.", "Up to 8 eV, the mean ε₂, smoothed by 0.1 eV, has 5 peaks, of which the lowest in energy and the most prominent are 14 at 1.3 eV, 14 at 2.8 eV, 16 at 3.4 eV and 16 at 4.2 eV.", "Light of 589 nm lies above the direct gap, so the index there is the real part of a complex one, which we haven't tested and which can change fast with the wavelength. The mean index doesn't rise from 656 nm to 486, where it is 4.08 and 4.06, so it has no Abbe number.", "Sunlight (AM1.5G) offers 52.4 mA/cm² above the band gap of 0.84 eV, of which a film 500 nm thick on a mirror, with no reflection at its front, absorbs 43.5 by direct transitions. With only the radiative loss of a perfect absorber with that gap, a film's efficiency would be 22.1%.", "Spin–orbit coupling, which is left out, narrows the least direct gap by 0.07 eV, and may move the onsets by as much.", "If this gap lies between the filled and the empty d levels of Co, HSE06 may overstate it, since in pyrite it sets such levels over 1 eV farther apart than GW does (Zhang and Jiang, 2021, Front. Chem. 9, 747972). The onsets would then be too high, and the index too low."]}, "run_times": {"this_property": ["HSE06 single point with band energies (4 atoms, 196 k-points, bands at 7 k-points): 24 s on 16 vCPUs (AMD EPYC).", "HSE06 single point (4 atoms, 196 k-points): 15 s on 16 vCPUs (AMD EPYC).", "r²SCAN+rVV10 single point with independent-particle optics (4 atoms, 375 k-points, 60 bands, k·p interpolation between the k-points): 35 s on 4 vCPUs (AMD EPYC).", "r²SCAN+rVV10 single point with independent-particle optics (4 atoms, 375 k-points, 1 k-point for the optics, 17 empty bands): 22 s on 4 vCPUs (AMD EPYC).", "Together these used 14 vCPU-minutes."]}}